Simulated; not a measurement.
{"formula": "Bi2InSe4Cl", "space_group": "C2/m", "property": "refractive index and optical absorption", "method": {"name": "r²SCAN+rVV10 by independent particles, moved to HSE06's gap, without excitons, local fields, phonons or spin–orbit coupling", "program": "dft", "known_error": "In our tests on 54 crystals with direct gaps over 1.2 eV, it missed the refractive index measured below the gap by 3% on average, while Abbe numbers were about a quarter too high, and absorption near the edge was often only half the measured."}, "notes": ["If p, d or f levels of Bi form a band edge, spin–orbit coupling mixes them, which can brighten a weak or forbidden transition, though not one that parity forbids, and can shrink the spread between polarisations.", "The onsets share the error of HSE06's gap. In our tests on 56 compounds of Tl, Pb or Bi, HSE06 without spin–orbit coupling missed the measured gap by 0.5 eV on average, and was usually too wide.", "Coordinates of k are in the reciprocal axes of the conventional cell.", "The remaining notes are on the crystal's structure and ground state.", "Without spin–orbit coupling, the gap in r²SCAN+rVV10 of a compound of Pb, Bi or Po can be far wider than the real one, as it is in PbTe and Bi₂Te₃.", "With spin–orbit coupling a gap in r²SCAN+rVV10 is usually too narrow, so it needn't be nearer the real one than the gap without."], "caution": "Some of these results are doubtful; see the notes after them.", "structure": {"cell": {"a": 12.872, "b": 4.047, "c": 8.981, "beta": 116.57}, "sites": [["Bi", "4i", 0.201, 0, 0.728], ["In", "2a", 0, 0, 0], ["Se", "4i", 0.1649, 0, 0.3182], ["Se", "4i", 0.3758, 0, 0.0598], ["Cl", "2d", 0, 0.5, 0.5]], "relaxed_in": "r²SCAN+rVV10", "starting_structure": "a calculated one, made by putting other elements into a structure from the Materials Project or the Crystallography Open Database and relaxing it with the learned potential PET-OMat"}, "values": {"refractive_index_at_long_wavelengths": 3.29, "electronic_permittivity": 10.8, "refractive_index_at_589_nm": 3.99, "refractive_index_at_589_nm_by_polarisation": {"at 56° from a": 3.83, "at 29° from c": 4.03, "along b": 4.1}, "birefringence_at_long_wavelengths": 0.219, "birefringence_at_589_nm": 0.273, "abbe_number": null, "onset_of_direct_absorption_at_1_per_μm_eV": 2.05, "onset_above_band_gap_eV": 0.36, "onset_of_direct_absorption_at_10_per_μm_eV": 2.5, "direct_absorption_at_589_nm_per_μm": 1.4, "efficiency_of_an_ideal_solar_cell_0.5_μm_thick_by_direct_absorption_percent": 17.1}, "ground_state": {"method": "r²SCAN+rVV10", "program": "dft", "energy_above_hull_meV_per_atom": 3, "magnetic_order": "none"}, "notes_on_the_results": {"notes": ["Every transition is moved up by 0.31 eV, which makes the least direct gap 1.97 eV, as in HSE06. The band gap in HSE06 is 1.69 eV, and without phonons nothing is absorbed between the two.", "The transition across r²SCAN+rVV10's least direct gap, at a point near k = (0.33, 0, −0.33), is weak: its Kane energy 2|p|²/m is 0.51 eV, as a mean over polarisations. The first transition at that point whose mean Kane energy is 1 eV or more lies 0.62 eV higher.", "Some polarisation reaches 1 per μm at 2.02 eV, and at 2.24 eV all of them do, a spread of 0.23 eV. The first polarisation lies at 28° from c and the last along b, 90° apart.", "Up to 9 eV, the mean ε₂, smoothed by 0.1 eV, has peaks of 23 at 3.9 eV and 4.8 at 7.1 eV.", "Light of 589 nm lies above the direct gap, so the index there is the real part of a complex one, which we haven't tested and which can change fast with the wavelength. The mean index rises by 0.8583 from 656 to 486 nm, for an Abbe number of 3.5, which doesn't count, since the crystal absorbs at or near those wavelengths.", "Sunlight (AM1.5G) offers 22.6 mA/cm² above the band gap of 1.69 eV, of which a film 500 nm thick on a mirror, with no reflection at its front, absorbs 13.4 by direct transitions. With only the radiative loss of a perfect absorber with that gap, a film's efficiency would be 17.1%.", "Spin–orbit coupling, which is left out, narrows the least direct gap by 0.29 eV, and may move the onsets by as much. The absorption at 589 nm could then be much stronger."]}, "run_times": {"this_property": ["HSE06 single point with band energies (8 atoms, 81 k-points, bands at 11 k-points): 19 s on 16 vCPUs (AMD EPYC).", "r²SCAN+rVV10 single point with independent-particle optics (8 atoms, 108 k-points, 96 bands, k·p interpolation between the k-points): 92 s on 4 vCPUs (Intel Xeon).", "r²SCAN+rVV10 single point with independent-particle optics (8 atoms, 108 k-points, 1 k-point for the optics, 15 empty bands): 50 s on 4 vCPUs (Intel Xeon).", "Together these used 15 vCPU-minutes."]}}